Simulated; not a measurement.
{"formula": "C12H11ClN4O", "space_group": "P-1", "property": "refractive index and optical absorption", "method": {"name": "r²SCAN+rVV10 by independent particles, moved to HSE06's gap, without excitons, local fields, phonons or spin–orbit coupling", "program": "dft", "known_error": "In our tests on three crystals of molecules or rare-gas atoms the refractive index was 6 to 9% too high, partly because their relaxed cells are denser than the measured ones."}, "notes": ["Local fields, which are strong in a molecule or a molecular ion, would lower the index most along its bonds, and can halve the birefringence, though they hardly changed a carbonate's.", "The onsets rest on HSE06's gap, which is too narrow in such crystals, and leave out excitons, which lower a real edge and so take back much of that error, or reverse it. In our two tests, that gap lay 0.3 and 0.4 eV above the measured edge of absorption.", "Coordinates of k are in the reciprocal axes of the conventional cell.", "The remaining notes are on the crystal's structure and ground state.", "In a crystal of molecules, the gap in r²SCAN+rVV10 was typically 35 to 45% narrower than by G₀W₀ in our tests."], "structure": {"cell": {"a": 6.856, "b": 7.725, "c": 10.863, "alpha": 83.12, "beta": 80.72, "gamma": 85.86}, "sites": [["C", "2i", 0.0146, 0.1885, 0.2783], ["C", "2i", 0.0541, 0.2514, 0.3903], ["C", "2i", 0.164, 0.8936, 0.7062], ["C", "2i", 0.1548, 0.5762, 0.2227], ["C", "2i", 0.1692, 0.1821, 0.1693], ["C", "2i", 0.2265, 0.864, 0.4983], ["C", "2i", 0.2249, 0.6987, 0.124], ["C", "2i", 0.2793, 0.3652, 0.5084], ["C", "2i", 0.2873, 0.467, 0.2851], ["C", "2i", 0.4277, 0.7148, 0.0887], ["C", "2i", 0.44, 0.3935, 0.8488], ["C", "2i", 0.4905, 0.4827, 0.249], ["H", "2i", -0.0031, 0.5664, 0.2526], ["H", "2i", 0.1209, 0.7823, 0.0755], ["H", "2i", 0.2093, 0.4837, 0.5455], ["H", "2i", 0.24, 0.2526, 0.5754], ["H", "2i", 0.32, 0.1914, 0.1914], ["H", "2i", 0.2823, 0.3818, 0.8781], ["H", "2i", 0.3143, 0.8471, 0.3126], ["H", "2i", 0.439, 0.3738, 0.493], ["H", "2i", 0.4069, 0.604, 0.7037], ["H", "2i", 0.4738, 0.9559, 0.3867], ["H", "2i", 0.4838, 0.8113, 0.013], ["O", "2i", 0.1466, 0.1621, 0.0631], ["N", "2i", 0.0612, 0.7811, 0.4994], ["N", "2i", 0.2162, 0.3445, 0.389], ["N", "2i", 0.2875, 0.9169, 0.6], ["N", "2i", 0.3459, 0.8948, 0.3892], ["Cl", "2i", 0.2342, 0.9847, 0.8289]], "relaxed_in": "r²SCAN+rVV10", "starting_structure": "a measured one from the Crystallography Open Database"}, "values": {"refractive_index_at_long_wavelengths": 1.84, "electronic_permittivity": 3.4, "refractive_index_at_589_nm": 1.91, "refractive_index_at_589_nm_by_polarisation": {"at 29° from b": 1.67, "at 31° from c": 1.89, "at 48° from a": 2.15}, "birefringence_at_long_wavelengths": 0.4, "birefringence_at_589_nm": 0.484, "abbe_number": 15, "onset_of_direct_absorption_at_1_per_μm_eV": 3.65, "onset_above_band_gap_eV": 0.04, "onset_of_direct_absorption_at_10_per_μm_eV": 3.75, "direct_absorption_at_589_nm_per_μm": 0, "efficiency_of_an_ideal_solar_cell_0.5_μm_thick_by_direct_absorption_percent": 0.7}, "ground_state": {"method": "r²SCAN+rVV10", "program": "dft", "energy_above_hull_meV_per_atom": 256, "magnetic_order": "none"}, "notes_on_the_results": {"notes": ["Every transition is moved up by 0.78 eV, which makes the least direct gap 3.65 eV, as in HSE06. The band gap in HSE06 is 3.60 eV, and without phonons nothing is absorbed between the two.", "The transition across r²SCAN+rVV10's least direct gap, at the zone-boundary point k = (0, 0, 0.5), is forbidden or nearly so: its Kane energy 2|p|²/m is under 0.01 eV. The first transition at that point whose mean Kane energy is 1 eV or more lies 0.58 eV higher. But absorption is strong just above that gap, so the transition across the least direct gap doesn't describe the edge.", "Some polarisation reaches 1 per μm at 3.65 eV, and at 4.48 eV all of them do, a spread of 0.83 eV. The first polarisation lies at 48° from c and the last at 51° from a, 88° apart.", "Up to 11 eV, the mean ε₂, smoothed by 0.1 eV, has peaks of 5.5 at 4.6 eV, 2.6 at 5.3 eV, 3.3 at 6.3 eV and 1.0 at 7.7 eV."]}, "run_times": {"this_property": ["HSE06 single point with band energies (58 atoms, 18 k-points, bands at 6 k-points): 36 s on 32 vCPUs (Intel Xeon).", "r²SCAN+rVV10 single point with independent-particle optics (58 atoms, 32 k-points, 8-point k-mesh for the optics, 230 bands, k·p interpolation between the k-points): 33 s on 16 vCPUs (AMD EPYC).", "r²SCAN+rVV10 single point with independent-particle optics (58 atoms, 32 k-points, 1 k-point for the optics, 81 empty bands): 27 s on 16 vCPUs (AMD EPYC).", "Together these used 35 vCPU-minutes."]}}